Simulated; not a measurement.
{"formula": "YS2", "space_group": "P2_1/c", "property": "effective masses", "method": {"name": "r²SCAN without spin–orbit coupling or phonons, as the bare bands' conductivity masses, averaged over each edge's carriers at 300 K", "program": "The DFT code and BoltzTraP2 26.3.1", "known_error": "In our tests against HSE06 with spin–orbit coupling, r²SCAN's mean masses were 8% off for the electrons of 12 semiconductors and 13% off for the holes of nine, which were mostly too light."}, "notes": ["A carrier's mass is the harmonic mean over directions.", "The distance to the next band is the least at one k-point, among the states within 0.1 eV of the edge.", "Spin–orbit coupling splits a degenerate valence top, and can make the holes' density-of-states mass lighter.", "Coordinates of k are in the reciprocal axes of the conventional cell."], "caution": "The crystal's structure or ground state is in some doubt; see the notes after the results.", "structure": {"cell": {"a": 7.896, "b": 3.908, "c": 7.86, "beta": 90.22}, "sites": [["Y", "4e", 0.2245, 0.2118, 0.371], ["S", "4e", 0.1312, 0.7377, 0.1259], ["S", "4e", 0.4964, 0.6602, 0.3894]], "relaxed_in": "r²SCAN", "starting_structure": "a calculated one from the Alexandria database"}, "values": {"electron_mass_mₑ": 0.4, "electron_masses_by_direction_mₑ": {"along c": 0.33, "along b": 0.35, "along a": 0.59}, "electron_density_of_states_mass_mₑ": 0.4, "effective_density_of_conduction_states_at_300_K_per_cm3": 6.5e+18, "conduction_bottom_at": "Γ", "distance_to_the_next_conduction_band_eV": 1.18, "hole_mass_mₑ": 0.34, "hole_masses_by_direction_mₑ": {"along c": 0.17, "along b": 0.37, "along a": 17}, "hole_density_of_states_mass_mₑ": 2.1, "effective_density_of_valence_states_at_300_K_per_cm3": 7.7e+19, "valence_top_at": "zone-boundary point k = (0.5, 0.5, −0.5)", "distance_to_the_next_valence_band_eV": 0.0}, "ground_state": {"method": "r²SCAN", "program": "dft", "energy_above_hull_meV_per_atom": 17, "magnetic_order": "none"}, "notes_on_the_results": {"notes": ["Two bands meet at the valence top, to within 5 meV.", "The interpolation failed our checks on a uniform k-mesh of 216 points, so these masses are from one of 576, with any finer points near the band edges.", "The remaining notes are on the crystal's structure and ground state.", "Another structure of this formula, one from OQMD in space group C2/m, lies 14 meV per atom below the crystal.", "At its size, the gap in r²SCAN is typically 20 to 40% too narrow, by our tests, and can be under half the real one."]}, "run_times": {"this_property": ["r²SCAN single point with band energies, 12 runs (12 atoms, 90 k-points): from 8 s (bands at 69 k-points) to 20 s (bands at 588 k-points) on 16 vCPUs (AMD EPYC), summing to 2.6 min.", "r²SCAN single point with band energies, 2 runs (12 atoms, 90 k-points, bands at 1 k-point): 10 to 11 s each on 4 vCPUs (AMD EPYC).", "BoltzTraP2, band interpolation and Boltzmann transport (12 atoms, 3 bands, 651 irreducible k-points): 27 s on 4 vCPUs (Intel Xeon).", "BoltzTraP2, band interpolation and Boltzmann transport (12 atoms, 3 bands, 2,154 irreducible k-points): 2.6 min on 32 vCPUs (AMD EPYC).", "Together these used 2.1 vCPU-hours."]}}